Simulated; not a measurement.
{"formula": "RbHgRu2O8", "space_group": "C2/m", "property": "magnetic ground state among collinear orders", "method": {"name": "r²SCAN", "program": "dft", "known_error": "On insulators without a U in our tests, it told rightly whether a magnet has a net moment or is an antiferromagnet in 124 of 135, missed measured ordered moments by 0.4 μB on average, and gave an order to 9 of 22 that really have none. Its competing phases and elements may have used any of our builds. Put on one zero, their energies agreed within 0.13 meV per atom in nine of ten, but about one magnetic run in fifty ended in another state."}, "notes": ["The moments are spins alone, and a site's is that within a sphere whose radius is about 0.4 of its atom's shortest bond. That holds only a third to three quarters of a 4d or 5d ion's spin.", "A label such as O1 counts that element's sites, in the structure's order.", "The values with spin–orbit coupling rest on a further run, with no atom moved and the spins started along c. All the others leave it out.", "The magnetic orders were compared without spin–orbit coupling, which is strong on Ru, and can change which is lowest."], "caution": "Some of these results are doubtful; see the notes after them.", "structure": {"cell": {"a": 9.926, "b": 6.052, "c": 7.534, "beta": 120.32}, "sites": [["Rb", "2a", 0, 0, 0], ["Hg", "2d", 0, 0.5, 0.5], ["Ru", "4i", 0.2384, 0, 0.6951], ["O", "4i", 0.1327, 0, 0.4284], ["O", "4i", 0.4336, 0, 0.7561], ["O", "8j", 0.1888, 0.2436, 0.7687]], "relaxed_in": "r²SCAN", "starting_structure": "a calculated one from the Alexandria database"}, "values": {"magnetic_order": "antiferromagnetic", "kind_of_order_is_decided_in_this_method": true, "net_moment_μB_per_formula_unit": 0.0, "site_moments_μB": {"Ru": [0.4, -0.4], "O1": [0.16, -0.16], "O3": [0.04, -0.04], "O2": [0.04, -0.04]}, "with_spin_orbit": {"sizes_of_spin_moments_μB": {"Ru": 0.4, "O": {"from": 0.04, "to": 0.16}}}, "without_it_on_the_same_k_points": {"sizes_of_spin_moments_μB": {"Ru": 0.41, "O": {"from": 0.04, "to": 0.16}}}, "list_of_orders": [{"order": "the ground state's order (spins opposed in half of the Ru–Ru pairs at 4.20 Å, all at 4.40 Å and none at 5.57 Å)", "energy_meV_per_magnetic_atom": -47}, {"order": "spins opposed in half of the Ru–Ru pairs at 4.20 Å, all at 4.40 Å and all at 5.57 Å", "energy_meV_per_magnetic_atom": -46}, {"order": "spins opposed in all of the Ru–Ru pairs at 4.20 Å, none at 4.40 Å and all at 5.57 Å", "energy_meV_per_magnetic_atom": -31}, {"order": "spins opposed in all of the Ru–Ru pairs at 4.20 Å, none at 4.40 Å and none at 5.57 Å", "energy_meV_per_magnetic_atom": -31}, {"order": "parallel spins (0.2 μB on Ru)", "energy_meV_per_magnetic_atom": 0}]}, "ground_state": {"method": "r²SCAN", "program": "dft", "energy_above_hull_meV_per_atom": 83}, "notes_on_the_results": {"notes": ["By their coarse meshes of k-points, the list's energies can be several meV off.", "The crystal's relaxation moved far from the starting structure.", "Spins are parallel out to 4.12 Å, and opposed in all of the Ru–Ru pairs at 4.31 Å and in all at 4.90 Å.", "This is the lowest state found from 13 collinear starts. The list's distances and energies, per Ru, are from rougher runs with fewer k-points, on the structure relaxed from parallel spins. With the two compared states relaxed and with the full k-points, this state lies 57 meV per Ru below parallel spins. The list leaves out further states, from −17.2 up.", "Without a U, the gap in r²SCAN of a compound with moments on an open d shell can be several times too narrow."]}}